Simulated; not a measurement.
{"formula": "Sc2AlB6", "space_group": "Pbam", "property": "plasma frequency and Fermi velocity", "method": {"name": "r²SCAN", "program": "The DFT code and BoltzTraP2 26.3.1", "known_error": "In our tests on 28 metals, its plasma frequencies missed the measured ones by 13% in the median and were mostly too high, most of all in the magnets Fe and FeSn, at 1.7 and 2.6 times the measured."}, "notes": ["BoltzTraP2 interpolated the bands from 1918 irreducible k-points. The sums over the Fermi surface are at 300 K, without spin–orbit coupling. The plasma frequency is Drude's, unscreened. All electrons are taken to have one mean free path λ, which isn't calculated. Correlations that make electrons heavier are left out."], "values": {"plasma_frequency_eV": 3.32, "rms_fermi_velocity_1e5_m_per_s": 4.94, "resistivity_times_mean_free_path_1e-16_ohm_m2": 24.0, "lowest_plasma_frequency_eV": 1.88, "highest_plasma_frequency_eV": 4.9, "resistivity_times_mean_free_path_along_best_axis_1e-16_ohm_m2": 11.6, "resistivity_times_mean_free_path_along_worst_axis_1e-16_ohm_m2": 65.4}, "structure": {"cell": {"a": 8.929, "b": 11.215, "c": 3.42}, "sites": [["Sc", "4g", 0.0564, 0.1282, 0], ["Sc", "4g", 0.1805, 0.4131, 0], ["Al", "4g", 0.1409, 0.6801, 0], ["B", "4h", 0.022, 0.2883, 0.5], ["B", "4h", 0.0512, 0.5634, 0.5], ["B", "4h", 0.1002, 0.9723, 0.5], ["B", "4h", 0.1307, 0.8192, 0.5], ["B", "4h", 0.2023, 0.2383, 0.5], ["B", "4h", 0.2467, 0.078, 0.5]], "relaxed_in": "r²SCAN", "starting_structure": "a calculated one from the Open Quantum Materials Database"}, "ground_state": {"method": "r²SCAN", "program": "dft", "energy_above_hull_meV_per_atom": 0, "magnetic_order": "none"}, "notes_on_the_results": {"notes": ["The plasma frequency is 4.90 eV along c, 2.35 along b and 1.88 along a, with a root mean square of 3.32. On their own k-mesh, these sums have 0.16 states per eV and atom at the Fermi level.", "The resistivity times λ is 11.6 × 10⁻¹⁶ Ω m² along c, 42.6 along b and 65.4 along a, with a harmonic mean of 24.0."]}, "run_times": {"this_property": ["r²SCAN single point with band energies, 10 runs (36 atoms, 144 k-points): from 17 s (bands at 50 k-points) to 65 s (bands at 959 k-points) on 16 vCPUs (AMD EPYC), summing to 6.3 min.", "BoltzTraP2, band interpolation and Boltzmann transport, 5 runs (36 atoms): from 3 s (8 bands, 50 irreducible k-points) to 22 s (9 bands, 1,918 irreducible k-points) on 4 vCPUs, summing to 40 s.", "Together these used 1.7 vCPU-hours."]}}